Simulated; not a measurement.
{"formula": "ZnMn3(P2O7)2", "space_group": "P2_1/c", "property": "Bader charges", "method": {"name": "r²SCAN+U (U = 1.7 eV on Mn), with Bader's analysis of the density", "program": "our DFT code", "known_error": "In our tests on over 100 crystals, our DFT code's and VASP's mean charges of an element differed by 0.01 e in the median, and by about 0.3 e at most, in perchlorates, where our DFT code's match a calculation with all the electrons."}, "notes": ["Sites are numbered by element in the order of the structure's list, and are given only where an element's atoms differ by 0.05 e or more.", "A Bader charge is not an oxidation state: in a salt it's usually smaller, and in an alloy it also counts how the atoms share the space.", "Our own script averages the atoms' charges, and gives any maximum of the density on a bond between two like atoms of a non-metal or metalloid to those atoms.", "The remaining notes are on the crystal's structure and ground state.", "In our tests on oxides of divalent Mn or Ni, the gap in r²SCAN with a U was mostly too narrow, by up to 1.8 eV.", "r²SCAN+U can choose the wrong magnetic order, or give one to a crystal that really has none."], "caution": "The crystal's structure or ground state is in some doubt; see the notes after the results.", "values": {"mean_charges_e": {"Zn": 1.48, "Mn": 1.61, "P": 3.88, "O": -1.56}, "charges_of_unlike_sites_e": {"O1": -1.55, "O2": -1.53, "O3": -1.63, "O4": -1.57, "O5": -1.52, "O6": -1.56, "O7": -1.56}, "mean_basin_volumes_Å3": {"Zn": 10.7, "Mn": 10.0, "P": 2.8, "O": 14.0}}, "structure": {"cell": {"a": 7.498, "b": 7.337, "c": 9.896, "beta": 114.27}, "sites": [["Zn", "2a", 0, 0, 0], ["Mn", "2b", 0.5, 0, 0], ["Mn", "4e", 0.3099, 0.1196, 0.4748], ["P", "4e", 0.0925, 0.1036, 0.6946], ["P", "4e", 0.3521, 0.706, 0.1808], ["O", "4e", 0.114, 0.5666, 0.8272], ["O", "4e", 0.1245, 0.2518, 0.5988], ["O", "4e", 0.1607, 0.5836, 0.1453], ["O", "4e", 0.2259, 0.1272, 0.8602], ["O", "4e", 0.277, 0.6156, 0.5978], ["O", "4e", 0.4706, 0.601, 0.1132], ["O", "4e", 0.4572, 0.7172, 0.3483]], "relaxed_in": "r²SCAN+U (U = 1.7 eV on Mn)", "starting_structure": "a calculated one from the Materials Project"}, "ground_state": {"method": "r²SCAN+U", "program": "our DFT code", "energy_above_hull_meV_per_atom": 60, "magnetic_order": "ferrimagnetic", "kind_of_order_is_decided_in_this_method": false}, "notes_on_the_results": {"notes": ["The remaining notes are on the crystal's structure and ground state.", "The magnetic order is undecided, since the lowest states are too close to rank with confidence."]}, "run_times": {"this_property": ["Our DFT code, r²SCAN+U single point with Bader charges (44 atoms, 100 k-points, spin-polarised): 2.0 min on 16 vCPUs (AMD EPYC)."]}}